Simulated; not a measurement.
{"material": "amorphous Ge₁₀Se₅₄Te₃₆", "family": "selector and phase-change alloys", "design": {"base": "Se", "second": "Ge", "second_percent": 10, "third": "Te", "third_percent": 36, "fourth": null, "fourth_percent": 0}, "nominal_atomic_percent": {"Ge": 10.0, "Se": 54.0, "Te": 36.0}, "method": "One cell of this glass, which learned potentials quenched from the melt and DFT then relaxed. One cell's values scatter about the glass's. The melts were cooled under a load, which was chosen to bring six trial glasses near their measured densities. So fast a quench leaves more disorder than a real glass has, and the composition may really crystallise or unmix. The cells were relaxed in r²SCAN+rVV10 at one k-point, without spin, first by VASP and then more tightly by our DFT code, which moved this cell's atoms by up to 1.92 Å. The density, the neighbours, the spectrum and HSE06's levels are our DFT code's, of the cells as it left them. The moduli, the formation energy and any dielectric constant are VASP's, of the cells as VASP had left them. A cell counts as relaxed if no force is over 0.15 eV/Å. A learned potential proposes how the ions follow a strain or a field, and directions in which it slides are pinned. That can leave one cell's modulus a fifth too high. The moduli are Voigt's averages, an upper bound. Neighbours are counted within 0.4 Å of the sum of their covalent radii but not across four-membered rings, and their means are over the atoms. The mean bond length averages each kind of bond's median. The formation energy is from the elements' crystals and molecules, whose runs had their own cutoff and k-meshes, with no correction. The electrons' responses are plain r²SCAN's. The spectrum is our DFT code's, of independent electrons on a 2×2×2 mesh, with the empty bands raised by HSE06's shift. Tauc's line is fitted where α is 100,000 to 400,000 per cm. The index is at 1550 nm, from that spectrum alone. The index leaves out the defects' absorption, below the Tauc gap or under 0.25 eV in r²SCAN. From that cut up to the foot of the range of Tauc's fit, or to 0.2 eV above the cut if that is higher, ε₂ is capped by a curve of Tauc's form, (1 − cut/E)², which is scaled to meet the spectrum there, so that ε₂ falls to zero with no step. That shape is a choice. The cut, and the share of ε₂ that the cap keeps, are the whole glass's. A nearly gapless cell's index can be a fifth from the others'. In plain r²SCAN this cell's gap is 0.29 eV at Γ, but 0.22 eV on the spectrum's mesh, so a gap at Γ overstates its band gap.", "check_against_measurements": {"summary": "Against measurements on chalcogenide films and glasses, this method's mean error, and its root-mean-square error in a change, were: density 3% low and 4% (32 cases, and 1 with no value); Young's modulus 14% low and 20% (32 cases); index 7% high and 11% (18 cases); dielectric constant κ 4% high and 24% (8 cases, and 2 with no value); Tauc gap 22% low and 29% (27 cases). Over amorphous materials of all sorts, they were 1% high and 2% for 50 bond lengths, and 1% high and 13% for 53 coordination numbers. Between like materials the Tauc gap did no better than predicting no change. There were too few cases to judge dielectric constant κ. No formation energy or thermal conductivity was compared. The check didn't have the cap on the spectrum, or our DFT code's relaxation, spectra and levels, so the errors with those are untested.", "properties": {"density": {"bar": "met", "least_change_taken_as_resolved": "10%"}, "Young's modulus": {"bar": "missed, with an error in a change of 20%, against a bar of 13% and 44% for predicting no change", "least_change_taken_as_resolved": "22%"}, "refractive index": {"bar": "missed, with an error in a change of 11%, against a bar of 3.5% and 22% for predicting no change", "least_change_taken_as_resolved": "13%"}, "mean bond length": {"bar": "missed, with an error in a change of 2.7% among films, against a bar of 2% and 22% for predicting no change", "least_change_taken_as_resolved": "4%"}, "mean coordination number": {"bar": "missed, with an error in a change of 13% (15% among films), against a bar of 10% and 69% for predicting no change", "least_change_taken_as_resolved": "17%"}}, "failed": {"Tauc gap, between like materials": "an error in a change of 29%, against a bar of 9% and 24% for predicting no change"}}, "atoms_in_the_cell": {"Ge": 10, "Se": 54, "Te": 36}, "density_g_per_cm3": 4.783, "youngs_modulus_gpa": null, "mean_coordination": 2.26, "mean_bond_length_angstrom": 2.521, "formation_energy_ev_per_atom": 0.019, "refractive_index": 3.233, "tauc_gap_ev": 0.97, "bulk_modulus_gpa": null, "shear_modulus_gpa": null, "hse06_gap_between_levels_at_gamma_ev": 0.467, "failures": ["It gave no response to a field. As VASP had left it, its gap in r²SCAN is under 0.25 eV, which is too narrow for a finite field."], "structure_from_the_learned_potential": {"cubic_cell_side_angstrom": 14.809, "positions_angstrom": {"Ge": [[12.225, 0.078, 12.332], [12.219, 9.555, 0.016], [0.484, 10.69, 7.931], [7.049, 1.142, 5.754], [7.605, 2.398, 10.554], [11.227, 1.297, 4.16], [7.638, 5.488, 10.497], [12.23, 4.416, 3.005], [6.993, 8.498, 10.616], [3.747, 0.372, 4.488]], "Se": [[1.638, 1.642, 4.907], [0.346, 1.355, 14.336], [11.805, 6.765, 10.534], [0.995, 8.492, 8.707], [2.502, 11.683, 7.176], [3.316, 10.065, 2.974], [9.949, 9.264, 14.25], [7.813, 1.362, 12.749], [4.001, 4.742, 4.294], [8.069, 7.226, 8.92], [1.612, 13.456, 1.912], [5.567, 12.685, 1.636], [10.894, 13.494, 13.766], [12.375, 2.722, 1.357], [12.928, 7.446, 13.903], [0.848, 7.669, 6.49], [12.368, 12.141, 6.311], [6.86, 2.184, 3.552], [6.791, 4.487, 6.838], [10.616, 3.593, 4.538], [6.934, 11.647, 7.621], [13.822, 10.24, 6.105], [7.484, 9.313, 3.306], [1.534, 6.225, 11.847], [14.291, 4.689, 4.185], [11.294, 6.361, 1.954], [6.723, 13.157, 3.749], [1.373, 3.091, 8.89], [9.638, 14.763, 2.892], [4.215, 9.118, 0.995], [3.923, 6.029, 7.736], [4.913, 0.652, 6.628], [4.89, 8.706, 9.526], [11.923, 2.378, 12.829], [0.344, 7.598, 3.158], [5.043, 7.02, 1.655], [13.498, 11.387, 13.991], [7.793, 10.636, 11.274], [4.548, 2.678, 3.342], [8.323, 2.726, 7.031], [8.551, 14.173, 5.736], [4.481, 12.554, 9.422], [5.845, 3.933, 10.172], [13.278, 1.196, 2.969], [7.124, 6.89, 12.368], [3.067, 7.782, 12.796], [8.729, 3.584, 1.105], [11.479, 0.121, 10.095], [5.888, 1.913, 13.929], [11.235, 0.492, 6.411], [9.447, 3.934, 10.492], [13.295, 1.503, 7.099], [7.294, 0.442, 9.225], [12.444, 9.631, 2.389]], "Te": [[6.324, 4.238, 0.222], [2.828, 0.176, 11.682], [2.66, 3.862, 11.958], [0.787, 9.957, 13.526], [11.923, 7.154, 8.068], [10.373, 11.181, 5.093], [0.139, 14.23, 12.677], [11.344, 11.999, 2.47], [7.598, 7.416, 1.628], [12.57, 4.475, 7.323], [10.405, 5.082, 14.729], [11.904, 10.799, 10.198], [1.675, 6.348, 1.203], [3.423, 9.816, 11.272], [5.666, 11.409, 5.456], [2.09, 12.703, 4.424], [8.577, 11.199, 0.454], [0.754, 10.006, 2.533], [10.139, 12.816, 9.394], [3.392, 7.704, 5.907], [5.773, 14.074, 11.04], [0.055, 14.591, 5.714], [14.254, 12.24, 9.755], [13.91, 8.344, 11.7], [3.262, 3.939, 14.656], [2.696, 3.96, 6.656], [7.402, 5.496, 4.513], [9.718, 0.541, 0.334], [0.944, 3.889, 2.236], [2.286, 13.896, 9.082], [14.407, 3.125, 12.582], [14.359, 4.741, 9.464], [9.097, 10.272, 7.826], [6.457, 10.566, 13.492], [3.827, 14.444, 1.145], [6.916, 8.032, 5.525]]}}, "structure_relaxed_by_dft": {"cubic_cell_side_angstrom": 14.929, "positions_angstrom": {"Ge": [[12.304, 0.448, 12.308], [12.127, 9.213, 14.43], [0.512, 10.829, 7.958], [6.784, 0.856, 5.655], [7.647, 2.551, 10.482], [11.185, 0.919, 3.899], [7.715, 5.523, 10.19], [12.239, 4.022, 2.84], [6.893, 8.406, 10.54], [3.369, 0.639, 4.807]], "Se": [[1.244, 1.364, 5.605], [0.393, 0.797, 14.42], [11.204, 7.552, 10.167], [1.084, 8.755, 8.995], [2.506, 11.839, 7.004], [2.007, 10.136, 4.204], [10.334, 9.824, 13.048], [7.957, 2.565, 12.871], [5.199, 5.416, 3.18], [7.831, 7.295, 8.633], [3.353, 14.676, 0.965], [6.229, 12.141, 1.023], [10.955, 14.012, 13.777], [12.761, 2.438, 1.203], [12.89, 7.026, 13.778], [0.775, 7.58, 6.954], [12.585, 12.091, 6.224], [6.343, 1.333, 3.344], [6.736, 4.282, 6.662], [10.486, 3.166, 4.186], [6.899, 11.392, 7.973], [13.942, 10.089, 6.217], [8.302, 9.022, 3.304], [1.933, 7.52, 13.467], [13.983, 4.381, 4.487], [11.289, 6.034, 1.954], [7.257, 12.629, 4.121], [2.007, 3.208, 9.455], [9.593, 14.601, 2.584], [3.711, 10.431, 2.636], [4.124, 5.949, 7.542], [4.748, 0.295, 6.721], [4.541, 8.441, 9.994], [12.641, 2.809, 12.697], [14.476, 7.231, 3.514], [4.594, 8.056, 2.449], [13.716, 10.963, 14.095], [7.804, 10.51, 10.911], [4.323, 2.53, 3.705], [8.18, 2.422, 6.761], [8.258, 13.923, 5.804], [3.791, 12.175, 8.944], [5.866, 4.024, 9.94], [13.361, 0.837, 2.912], [7.477, 6.79, 12.192], [3.772, 9.011, 13.72], [8.198, 3.593, 1.369], [11.301, 0.633, 10.201], [5.716, 2.65, 13.596], [11.121, 14.905, 6.131], [9.506, 3.972, 9.989], [13.219, 0.745, 6.809], [7.229, 0.464, 9.479], [11.715, 9.248, 1.855]], "Te": [[5.867, 4.569, 0.493], [4.248, 14.37, 12.293], [3.256, 5.495, 12.648], [0.816, 10.104, 0.404], [12.254, 6.681, 8.001], [10.547, 11.224, 4.865], [14.642, 14.174, 12.533], [11.276, 11.809, 2.151], [6.645, 8.797, 1.183], [13.122, 4.279, 8.853], [9.924, 4.927, 0.094], [12.258, 11.66, 10.548], [1.296, 6.096, 1.741], [3.607, 10.276, 11.471], [5.78, 11.152, 5.677], [3.096, 13.524, 3.188], [8.793, 11.15, 14.827], [14.58, 9.745, 2.962], [10.297, 13.169, 9.354], [3.083, 7.584, 5.855], [6.877, 13.858, 11.48], [14.681, 14.112, 5.369], [14.518, 12.749, 9.394], [13.446, 7.821, 11.428], [2.894, 4.014, 0.023], [2.612, 3.9, 7.115], [7.382, 5.413, 4.439], [9.379, 0.582, 0.152], [1.163, 3.708, 3.267], [3.083, 14.537, 9.781], [0.268, 2.922, 12.953], [0.413, 5.092, 10.322], [9.315, 10.549, 7.807], [6.526, 11.006, 13.196], [5.909, 14.593, 0.348], [6.858, 8.467, 5.226]]}}, "structure_as_vasp_had_left_it": {"cubic_cell_side_angstrom": 14.895, "positions_angstrom": {"Ge": [[12.398, 0.316, 12.337], [11.998, 9.394, 14.618], [0.503, 10.732, 8.022], [6.84, 0.895, 5.697], [7.609, 2.576, 10.481], [11.27, 1.12, 3.964], [7.548, 5.59, 10.32], [12.3, 4.341, 3.023], [6.736, 8.533, 10.778], [3.363, 0.501, 5.011]], "Se": [[1.312, 1.522, 5.613], [0.518, 1.245, 14.484], [10.86, 7.422, 10.309], [0.914, 8.554, 8.916], [2.606, 11.551, 7.179], [3.022, 9.978, 2.824], [9.739, 9.44, 13.967], [8.156, 2.601, 12.829], [5.296, 5.197, 3.249], [7.67, 7.421, 8.838], [2.181, 13.849, 1.646], [5.978, 12.901, 1.148], [10.753, 13.937, 13.538], [12.806, 2.788, 1.342], [12.59, 7.181, 13.853], [0.796, 7.549, 6.786], [12.718, 12.22, 6.237], [6.41, 1.222, 3.357], [6.955, 4.436, 6.555], [10.682, 3.379, 4.474], [6.871, 11.316, 8.178], [14.189, 10.321, 5.986], [7.827, 9.582, 3.128], [1.78, 6.51, 12.598], [14.168, 4.884, 4.491], [11.172, 6.254, 2.053], [7.271, 12.573, 4.34], [1.894, 3.344, 9.166], [9.685, 14.778, 2.624], [4.515, 9.822, 0.995], [4.24, 6.12, 7.458], [4.839, 0.385, 6.88], [4.432, 8.543, 10.072], [12.437, 2.681, 12.789], [0.012, 7.548, 2.965], [4.999, 7.507, 1.616], [13.264, 11.268, 13.875], [7.629, 10.605, 11.286], [4.287, 2.216, 3.676], [8.261, 2.497, 6.75], [8.311, 13.919, 5.941], [3.692, 12.141, 9.168], [5.785, 4.01, 9.951], [13.436, 1.104, 2.945], [7.24, 6.791, 12.361], [3.14, 8.214, 13.639], [8.508, 3.448, 1.518], [11.919, 0.246, 10.034], [6.057, 2.179, 13.793], [11.178, 0.118, 6.173], [9.402, 4.109, 10.025], [13.256, 0.943, 6.827], [7.154, 0.45, 9.604], [12.266, 9.507, 2.107]], "Te": [[6.038, 4.197, 0.651], [3.506, 14.545, 12.148], [3.401, 4.58, 12.553], [0.579, 9.958, 14.049], [11.876, 6.951, 8.026], [10.67, 11.358, 4.911], [14.838, 14.221, 12.905], [11.492, 11.982, 2.265], [7.528, 7.725, 1.425], [12.77, 4.405, 8.329], [9.993, 4.974, 0.172], [12.063, 11.066, 10.021], [1.71, 6.049, 1.5], [3.285, 10.038, 11.752], [5.752, 11.098, 5.888], [3.025, 13.066, 3.895], [8.748, 11.488, 0.294], [0.497, 9.89, 2.086], [10.352, 13.109, 9.242], [3.154, 7.721, 5.792], [6.26, 13.994, 11.65], [14.728, 14.216, 5.443], [14.409, 12.508, 9.624], [13.177, 7.745, 11.453], [3.165, 3.624, 0.263], [2.814, 4.034, 6.916], [7.564, 5.535, 4.233], [9.587, 0.753, 0.149], [1.231, 3.887, 3.261], [2.615, 14.464, 9.488], [0.069, 3.08, 12.68], [0.096, 5.052, 9.887], [9.3, 10.534, 7.887], [6.347, 11.365, 13.658], [4.411, 14.732, 0.526], [6.748, 8.424, 5.256]]}}, "notes_on_the_results": {"why_null": "Values of youngs_modulus_gpa, bulk_modulus_gpa and shear_modulus_gpa that aren't known to be sound are left out."}, "run_times": ["melt and quench on a learned NEP in LAMMPS, and an anneal on PET-MAD-S 1.6, 6 runs (100 atoms): 1,155 to 1,234 s each on 4 vCPUs (AMD EPYC).", "r²SCAN+rVV10 relaxation in our DFT code, 6 runs (100 atoms): 82 to 619 s each on 8 vCPUs (AMD EPYC).", "r²SCAN optical spectrum and HSE06 levels in our DFT code, 6 runs (100 atoms): 120 to 327 s each on 16 vCPUs (AMD EPYC, Intel Xeon)."]}